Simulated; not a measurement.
{"material": "amorphous Hf₅₀Si₂₄Ba₁₅Ti₁₁ oxide", "nominal_atomic_percent": {"Ba": 5.26, "Hf": 17.54, "O": 64.91, "Si": 8.42, "Ti": 3.86}, "how_its_cells_were_made": "The learned potential PET-MAD-S 1.6 cooled 6 melts of about 99 atoms (starting temperature 4300 to 4500 K) at 94 to 98 K/ps, with its pressure corrected to DFT's, to 45% of their starting temperature, and then to 300 K in a few ps. VASP, in r²SCAN+rVV10 without spin, then relaxed each glass's atoms and volume at 0 K. Springs kept the hot anions from pairing. So fast a quench leaves more disorder than a real glass has, and the composition may really crystallise or unmix.", "cell": "Number 3 of 6. One cell's values scatter about the glass's.", "atoms_in_the_cell": {"Ba": 5, "Hf": 18, "O": 65, "Si": 9, "Ti": 3}, "structure": {"method": "A learned potential's quench, last relaxed in r²SCAN+rVV10 by our DFT code.", "cubic_cell_side_angstrom": 11.187, "positions_angstrom": {"Ba": [[2.61, 6.34, 7.88], [3.88, 1.98, 9.24], [2.56, 10.56, 4.96], [7.84, 10.63, 1.17], [2.14, 6.95, 2.34]], "Hf": [[6.57, 10.59, 6.66], [4.65, 7.96, 11.01], [4.78, 2.49, 1.92], [7.68, 3.37, 0.2], [10.83, 0.58, 2.96], [2.94, 11.12, 1.3], [8.95, 0.57, 9.02], [10.28, 6.18, 5.29], [7.74, 6.57, 0.2], [6.74, 6.94, 5.94], [10.56, 4.61, 2.3], [0.87, 10.63, 8.31], [5.88, 5.5, 2.97], [9.37, 1.02, 5.91], [6.12, 5.34, 8.69], [10.99, 4.1, 7.82], [9.87, 9.25, 4.91], [8.05, 3.34, 3.87]], "O": [[9.11, 1.48, 3.89], [7.17, 5.25, 4.58], [9.02, 7.76, 9.83], [5.24, 7.48, 1.83], [11.16, 3.03, 11.15], [9.69, 4.52, 4.15], [2.92, 2.71, 2.56], [4.07, 0.4, 3.02], [0.1, 7.98, 5.35], [0.31, 2.52, 2.88], [6.06, 3.47, 3.25], [7.19, 7.14, 8.2], [4.9, 11.01, 7.79], [1.66, 1.03, 0.24], [4.35, 4.63, 9.19], [1.42, 10.95, 2.67], [0.61, 4.92, 9.47], [8.87, 3.39, 1.89], [7.92, 4.88, 10.14], [0.85, 5.18, 0.99], [9.36, 2.76, 8.29], [8.02, 1.6, 10.53], [3.58, 8.68, 3.61], [7.81, 0.93, 7.4], [9.56, 6.02, 1.03], [1.29, 4.7, 3.6], [8.12, 8.02, 1.61], [3.23, 6.51, 11.08], [4.3, 4.81, 1.82], [6.71, 8.48, 10.52], [5.68, 0.31, 5.08], [5.69, 3.33, 0.22], [9.39, 10.2, 10.32], [10.92, 11.04, 4.93], [11.05, 0.9, 9.6], [7.15, 5.27, 1.56], [4.35, 1.1, 0.51], [8.73, 7.51, 5.48], [2.26, 9.36, 7.3], [4.24, 8.22, 9.07], [7.67, 9.83, 8.42], [10.97, 2.48, 6.28], [2.07, 2.41, 4.96], [2.62, 10.76, 9.43], [10.24, 11.07, 7.47], [10.86, 8.41, 0.51], [0.21, 8.91, 9.15], [0.39, 5.56, 6.65], [5.67, 7.22, 4.19], [5.74, 6.14, 10.66], [10.3, 0.74, 1.02], [9.11, 4.91, 7.03], [8.33, 10.44, 5.5], [1.79, 0.83, 7.05], [5.35, 5.9, 6.94], [6.05, 8.76, 6.24], [3.54, 9.35, 0.68], [2.61, 3.78, 10.86], [1.77, 3.38, 7.54], [6.81, 3.64, 7.96], [6.42, 1.11, 2.53], [10.69, 6.64, 3.19], [6.01, 9.74, 3.09], [8.18, 2.81, 5.84], [9.89, 9.51, 2.95]], "Si": [[0.15, 1.39, 11.14], [5.08, 8.39, 3.2], [8.26, 3.52, 7.31], [1.39, 2.26, 6.43], [7.61, 8.41, 9.13], [10.25, 8.83, 10.25], [1.71, 3.14, 3.51], [1.06, 4.25, 10.89], [5.59, 0.11, 3.5]], "Ti": [[9.86, 7.73, 1.91], [4.13, 4.93, 11.1], [3.67, 9.79, 8.35]]}}, "density": {"method": "The volume that VASP's r²SCAN+rVV10 gave after the learned potential's quench.", "known_error": "It was 4% from the measured density (root mean square) in 45 oxide glasses and dense films.", "g_per_cm3": 6.33}, "thermal_conductivity": {"method": "Calculated by the harmonic theory of Allen and Feldman, in r²SCAN+rVV10 without spin, by our plane-wave PAW DFT code. That relaxed the cell's atoms again at its volume, to 0.003 eV/Å, and found its force constants by perturbation theory, at 500 eV and Γ. They were interpolated to 4×4×4 wavevectors, with the long-ranged forces of the Born charges. A mode's diffusivity sums its couplings to the others by the heat flux, and we gave that sum's delta function a Gaussian's standard deviation of 1.2 meV, which is four spacings of the lower half of the modes. The modes have Bose–Einstein statistics, and the structure is frozen at every temperature. Anharmonicity, the long free paths of sound waves, any electrons' heat and a film's interfaces are left out.", "known_error": "It usually reads low, and it failed its check on films. For about 55 bulk oxide glasses at room temperature, it gave a median 0.8 of the measured value, and 0.65 to 1.1 for eight in ten. About a quarter of those were measured as diffusivities, which we multiplied by our own heat capacities. For 19 oxide and nitride films the median was 0.8 too, but that range was 0.5 to 1.6, and it predicted the changes between one laboratory's films no better than assuming none. In–Zn and In–Ga–Zn oxides read 0.45 to 0.75, and no oxide of Hf or Zr could be checked. Other temperatures are nearly unchecked, and the cold values can be much lower still, as Si₃N₄'s was at 100 K.", "at_300_k_w_per_m_k": 0.586, "along_x_y_and_z_at_300_k_w_per_m_k": [0.542, 0.625, 0.591], "by_temperature_w_per_m_k": {"100 K": 0.305, "150 K": 0.408, "200 K": 0.486, "250 K": 0.543, "300 K": 0.586, "400 K": 0.641, "500 K": 0.674, "600 K": 0.694}}, "dielectric_response": {"method": "Perturbation theory in r²SCAN+rVV10 by our DFT code, on a shifted 2×2×2 mesh, with the ions' part from the harmonic modes at Γ. One soft mode can dominate that part in a cell.", "known_error": "These weren't themselves checked against measurements. In 356 oxide cells both constants were a median 2% above those of a method in VASP, whose static constant erred by about 25% against measured oxides. That one was 1.6 to 1.8 times too high for five of nine films with much La or Zr, and only 0.4 to 0.6 of the four highest measured constants, those of Nb₂O₅, SrTa₂O₆, LaLuO₃ and a bismuth borate.", "electronic_dielectric_constant": 3.5, "static_dielectric_constant": 14.0, "mean_born_charges_e": {"Ba": 2.78, "Hf": 4.74, "O": -2.18, "Si": 3.38, "Ti": 4.03}}, "run_times": ["r²SCAN+rVV10 relaxation, perturbation theory with a field and Allen–Feldman sums in our DFT code (100 atoms): 723 s on 16 vCPUs (AMD EPYC)."]}